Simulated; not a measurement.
{"formula": "Nb2Zn3Ga3", "space_group": "Pmmm", "property": "relaxed structure and formation energy", "method": {"name": "r²SCAN", "program": "dft", "known_error": "On alloys and other crystals with few anions or none in our tests, it missed measured formation enthalpies by 0.05 eV per atom and volumes by 1.5% on average. Its competing phases and elements may have used any of our builds. Put on one zero, their energies agreed within 0.13 meV per atom in nine of ten, but about one magnetic run in fifty ended in another state."}, "notes": ["A learned potential took the relaxation's first steps, and DFT finished it. No distortion of lower symmetry was looked for, except any that an order of spins or orbitals brings, so the crystal may be unstable against one.", "The hull is built from a list of measured and predicted phases of these elements, in the same method. Most of those were relaxed by a learned potential and then loosely by DFT, which in a few left the potential's cell as it was.", "In our tests the cohesive energies of 22 transition metals missed by 0.4 eV per atom on average, and a compound carries its elements' errors in proportion.", "The states at the Fermi level are averaged over about 0.1 eV.", "A label such as Zn1 counts that element's sites, in the structure's order.", "The formation energy is relative to bcc Nb, hcp Zn and α-Ga.", "Our list of phases has no other structure of this formula, so none was compared."], "values": {"formation_energy_eV_per_atom": -0.291, "energy_above_hull_meV_per_atom": 31, "cohesive_energy_eV_per_atom": 3.52, "band_gap_eV": 0.0, "states_at_fermi_level_per_eV_per_atom": 0.3, "unenhanced_sommerfeld_coefficient_mJ_per_K2_per_mol_of_atoms": 0.72, "density_g_per_cm3": 8.12, "volume_Å3_per_atom": 15.12, "magnetic_order": "none", "dimensions_of_bonding": 3, "is_polar": false, "nearest_neighbours_Å": {"Zn–Ga": 2.72, "Nb–Ga": 2.75}, "neighbours": {"Nb": "6 Ga (2 at 2.75 and 4 at 2.76 Å) and 6 Zn (2 at 2.76, 2 at 2.80 and 2 at 2.82 Å) [cuboctahedron]", "Zn1": "4 Ga at 2.74 Å, 4 Zn at 2.76 Å and 4 Nb at 2.80 Å [cuboctahedron]", "Zn2": "4 Ga at 2.72 Å, 4 Zn at 2.76 Å and 4 Nb at 2.82 Å [cuboctahedron]", "Zn3": "8 Ga (4 at 2.76 and 4 at 2.83 Å) and 4 Nb at 2.76 Å [cuboctahedron]", "Ga1": "4 Nb at 2.75 Å, 4 Zn at 2.76 Å and 4 Ga at 2.85 Å [cuboctahedron]", "Ga2": "6 Zn (2 at 2.72, 2 at 2.74 and 2 at 2.83 Å), 4 Nb at 2.76 Å and 2 Ga at 2.85 Å [cuboctahedron]"}, "shortest_distances_of_other_pairs_Å": {"Nb–Nb": 3.87}, "lowest_mixture_of_other_formulas": [{"formula": "NbZn2Ga", "space_group": "P4/mmm", "share_of_atoms": 0.75, "formation_energy_eV_per_atom": -0.314, "structure_is_from": "OQMD"}, {"formula": "NbGa3", "space_group": "I4/mmm", "share_of_atoms": 0.25, "formation_energy_eV_per_atom": -0.348, "structure_is_from": "the Materials Project"}], "energy_above_that_mixture_meV_per_atom": 31}, "structure": {"cell": {"a": 3.873, "b": 3.928, "c": 7.949}, "sites": [["Nb", "2q", 0, 0, 0.2552], ["Zn", "1b", 0.5, 0, 0], ["Zn", "1e", 0, 0.5, 0], ["Zn", "1g", 0, 0.5, 0.5], ["Ga", "1d", 0.5, 0, 0.5], ["Ga", "2t", 0.5, 0.5, 0.2403]], "relaxed_in": "r²SCAN", "before_relaxation": {"source": "a calculated one from the Alexandria database", "space_group": "Pmmm", "cell": {"a": 3.896, "b": 3.96, "c": 8.072}, "sites": [["Nb", "2q", 0, 0, 0.2556], ["Zn", "1b", 0.5, 0, 0], ["Zn", "1e", 0, 0.5, 0], ["Zn", "1g", 0, 0.5, 0.5], ["Ga", "1d", 0.5, 0, 0.5], ["Ga", "2t", 0.5, 0.5, 0.2402]]}}, "notes_on_the_results": {"notes": ["No lower state came from starting with parallel spins."]}, "run_times": {"relaxation_and_ground_state": ["The learned potential PET-MAD, first guess at the structure, which DFT may not use (8 atoms): 12 s on 4 vCPUs (AMD EPYC).", "r²SCAN single point, 5 runs (8 atoms): from 9 s (294 k-points, light settings) to 18 s (770 k-points) on 4 vCPUs (AMD EPYC), summing to 67 s.", "r²SCAN relaxation (8 atoms, 294 k-points, 6 steps): 7 s on 16 vCPUs (AMD EPYC).", "r²SCAN single point with band energies (8 atoms, 392 k-points, bands at 324 k-points): 8 s on 16 vCPUs (AMD EPYC).", "Together these used 9.3 vCPU-minutes."]}}